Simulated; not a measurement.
{"formula": "LaNbO4", "space_group": "C2/c", "property": "Seebeck coefficient against doping and temperature", "of": {"carriers": "electrons"}, "method": {"name": "Boltzmann equation at a constant relaxation time, on HSE06's bands with spin–orbit coupling, as our own script fitted them to its levels and r²SCAN's", "program": "The DFT code and BoltzTraP2 26.3.1", "known_error": "In our only tests with gaps over 1 eV in r²SCAN, on three oxides and TiCoSb, whose gaps reach 2.2 eV, it fell short of all 14 measured coefficients, typically by a third."}, "notes": ["BoltzTraP2 interpolated the bands from 239 k-points that symmetry leaves distinct, and misses further points near the edges by about 2 meV.", "Each mass is that of one parabolic band with as many electrons and the same conductivity or Seebeck coefficient.", "The values without an axis are for grains of all orientations side by side. In so low a symmetry the axes are the conductivity's principal ones, which are found anew at each doping and temperature.", "While one sign of carrier conducts, the coefficient depends on how the relaxation time changes with energy, and not on its length. The second set of values has scattering in proportion to the density of states, which in doped crystals missed measurements by more, nearly always falling short, and sometimes had the wrong sign.", "Doping only moves the Fermi level in the static crystal's bands, which is crude at 10²¹ per cm³. Phonon drag and polarons are left out, and whether the crystal can be so doped or so heated isn't calculated.", "The remaining notes are on the crystal's structure and ground state.", "In a wide-gap oxide of Ti, V, Nb, Ta, Mo or W, the gap in r²SCAN is typically 0 to 15% below the measured edge of absorption, by our tests."], "values": {"net_doping_per_cm3": [1e+18, 1e+19, 1e+20, 1e+21], "seebeck_coefficient_microvolt_per_K": {"300 K": [-579, -384, -212, -96], "600 K": [-718, -520, -327, -157], "900 K": [-776, -578, -381, -192]}, "seebeck_coefficient_with_scattering_by_density_of_states_microvolt_per_K": {"300 K": [-472, -277, -102, -31], "600 K": [-600, -403, -213, -75], "900 K": [-678, -480, -286, -116]}, "seebeck_coefficient_by_axis_microvolt_per_K": {"best conducting": {"300 K": [-576, -381, -210, -96], "600 K": [-720, -522, -329, -161], "900 K": [-780, -581, -384, -196]}, "second": {"300 K": [-563, -367, -194, -108], "600 K": [-739, -541, -346, -167], "900 K": [-788, -590, -392, -199]}, "third": {"300 K": [-608, -413, -238, -80], "600 K": [-692, -494, -301, -133], "900 K": [-750, -552, -356, -169]}}, "conductivity_over_relaxation_time_1e18_per_ohm_m_s": {"300 K": [0.021, 0.21, 2.0, 16], "600 K": [0.016, 0.16, 1.6, 14], "900 K": [0.013, 0.13, 1.3, 11]}, "conductivity_over_relaxation_time_by_axis_1e18_per_ohm_m_s": {"best conducting": {"300 K": [0.032, 0.32, 3.0, 23], "600 K": [0.024, 0.24, 2.3, 20], "900 K": [0.019, 0.19, 1.9, 17]}, "second": {"300 K": [0.018, 0.18, 1.6, 14], "600 K": [0.013, 0.13, 1.3, 12], "900 K": [0.011, 0.11, 1.1, 10]}, "third": {"300 K": [0.014, 0.14, 1.4, 11], "600 K": [0.012, 0.12, 1.1, 8.6], "900 K": [0.0082, 0.081, 0.8, 6.7]}}, "fermi_level_above_the_conduction_band_bottom_eV": {"300 K": [-0.1, -0.04, 0.03, 0.14], "600 K": [-0.28, -0.16, -0.04, 0.11], "900 K": [-0.5, -0.32, -0.14, 0.06]}, "conductivity_mass_in_electron_masses": {"300 K": [1.3, 1.3, 1.4, 1.8], "600 K": [1.7, 1.7, 1.8, 2.0], "900 K": [2.2, 2.2, 2.2, 2.5]}, "seebeck_mass_in_electron_masses": {"300 K": [1.9, 2.0, 2.3, 3.4], "600 K": [2.9, 2.9, 2.9, 3.3], "900 K": [3.0, 3.0, 3.0, 3.0]}, "highest_power_factor_over_relaxation_time_1e10_W_per_m_K2_s": {"300 K": 14, "600 K": 34, "900 K": 42}, "doping_at_that_power_factor_per_cm3": {"300 K": 1e+21, "600 K": 1e+21, "900 K": 1e+21}, "seebeck_coefficient_at_that_power_factor_microvolt_per_K": {"300 K": -96, "600 K": -157, "900 K": -192}, "with_a_coefficient_of_at_least_100_microvolt_per_K": {"highest_power_factor_over_relaxation_time_1e10_W_per_m_K2_s": {"300 K": 14}, "doping_at_that_power_factor_per_cm3": {"300 K": 9e+20}, "seebeck_coefficient_at_that_power_factor_microvolt_per_K": {"300 K": -100}}, "gap_of_these_bands_eV": 5.37}, "structure": {"cell": {"a": 7.4, "b": 11.562, "c": 5.24, "beta": 131.51}, "sites": [["La", "4e", 0, 0.1287, 0.25], ["Nb", "4e", 0, 0.6069, 0.25], ["O", "8f", 0.1496, 0.2949, 0.6601], ["O", "8f", 0.2385, 0.4665, 0.1791]], "relaxed_in": "r²SCAN", "starting_structure": "a measured one from the Crystallography Open Database"}, "ground_state": {"method": "r²SCAN", "program": "dft", "energy_above_hull_meV_per_atom": 0, "magnetic_order": "none"}, "notes_on_the_results": {"notes": ["The bands are r²SCAN's, corrected by a fit to HSE06's own levels at 49 k-points. Near the edges the fit misses a point that is left out of it by about 5 meV, on average.", "The bands have a gap of 5.37 eV, against a gap of 4.32 eV in r²SCAN with spin–orbit coupling. HSE06 places f bands only roughly, so these results would be unreliable if the narrow f bands of La lay near a band edge, which this calculation doesn't tell.", "Within 0.3 eV of their bottom, the conduction bands have minima at the zone-boundary point k = (0, 1, 0) (one valley) and at a point near k = (0.1, 0, 0.4) (2 valleys, 0.06 eV higher). Here k is in the reciprocal axes of the conventional cell. Valleys with a barrier of under 15 meV between them count as one.", "The highest power factor is sought among the dopings of 10¹⁷ to 10²¹ per cm³ that give the coefficient the carriers' own sign, and leave the Fermi level within 0.5 eV of the gap. At 300, 600 and 900 K it is still rising at one of those limits. At 300 K its coefficient is under 100 μV/K in size, so the carriers' own conduction of heat would leave a poor thermoelectric."]}, "run_times": {"this_property": ["r²SCAN+SOC single point with band energies, 6 runs (12 atoms, 60 k-points): from 12 s (bands at 11 k-points) to 87 s (bands at 113 k-points) on 16 vCPUs (AMD EPYC), summing to 4.0 min.", "Gaussian-process model of a hybrid's correction to the bands, 3 runs: 2 s each on 4 vCPUs (Intel Xeon), summing to 6 s.", "HSE06+SOC single point with band energies, 2 runs (12 atoms, 24 k-points, light settings): 9.2 min (bands at 21 k-points) and 10 min (bands at 17 k-points) on 16 vCPUs.", "BoltzTraP2, band interpolation and Boltzmann transport (12 atoms, 13 bands, 239 irreducible k-points): 8 s on 4 vCPUs (Intel Xeon).", "BoltzTraP2, band interpolation and search for valleys (12 atoms, 13 bands, 239 irreducible k-points): 3 s on 4 vCPUs (Intel Xeon).", "Together these used 6.2 vCPU-hours."]}}